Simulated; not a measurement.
{"formula": "MgGaVO4", "space_group": "Imma", "property": "magnetic ground state among collinear orders", "method": {"name": "r²SCAN+U (U = 1 eV on V)", "program": "dft", "known_error": "On oxides and halides with a U in our tests, it told rightly whether a magnet has a net moment or is an antiferromagnet in 158 of 184, missed measured ordered moments by 0.3 μB on average, and gave an order to 10 of 11 that really have none. Its competing phases and elements may have used one too. Put on one zero, their energies agreed within 0.13 meV per atom in nine of ten, but about one magnetic run in fifty ended in another state."}, "notes": ["The moments are spins alone, and a site's is that within a sphere whose radius is about 0.4 of its atom's shortest bond.", "In our tests on oxides, the gap in r²SCAN with a U missed measured ones by 0.5 eV on average, and was about as often too wide as too narrow."], "caution": "Some of these results are doubtful; see the notes after them.", "values": {"magnetic_order": "antiferromagnetic", "kind_of_order_is_decided_in_this_method": true, "net_moment_μB_per_formula_unit": 0.0, "site_moments_μB": {"V": [1.5, -1.5]}, "list_of_orders": [{"order": "the ground state's order (spins opposed in all of the V–V pairs at 2.98 Å, half at 5.07 Å and 3/5 at 5.88 Å)", "energy_meV_per_magnetic_atom": -67}, {"order": "spins opposed in all of the V–V pairs at 2.98 Å, all at 5.07 Å and none at 5.88 Å", "energy_meV_per_magnetic_atom": -67}, {"order": "spins opposed in all of the V–V pairs at 2.98 Å, none at 5.07 Å and 4/5 at 5.88 Å", "energy_meV_per_magnetic_atom": -65}, {"order": "spins opposed in half of the V–V pairs at 2.98 Å, half at 5.07 Å and 3/5 at 5.88 Å", "energy_meV_per_magnetic_atom": -36}, {"order": "parallel spins", "energy_meV_per_magnetic_atom": 0}]}, "structure": {"cell": {"a": 5.899, "b": 5.883, "c": 8.304}, "sites": [["Mg", "4c", 0.25, 0.25, 0.25], ["Ga", "4e", 0, 0.25, 0.6313], ["V", "4a", 0, 0, 0], ["O", "8h", 0, 0.0076, 0.238], ["O", "8i", 0.2418, 0.25, 0.0015]], "relaxed_in": "r²SCAN+U (U = 1 eV on V)", "starting_structure": "a calculated one from the Alexandria database"}, "ground_state": {"method": "r²SCAN+U", "program": "dft", "energy_above_hull_meV_per_atom": 0}, "notes_on_the_results": {"notes": ["By their coarse meshes of k-points, the list's energies can be several meV off.", "Spins are opposed in all of the V–V pairs at 2.94 Å.", "This is the lowest state found from 11 collinear starts. The list's distances and energies, per V, are from rougher runs with fewer k-points, on the structure relaxed from parallel spins. With the two compared states relaxed and with the full k-points, this state lies 76 meV per V below parallel spins. The list leaves out further states, from −35 up.", "The electrons with a U may settle in several states, and this is the lowest that a search found in this cell."]}}